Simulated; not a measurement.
{"formula": "CaFeP2O7", "space_group": "P-1", "property": "phonon spectrum", "method": {"name": "harmonic phonons by finite displacements in r²SCAN+U", "program": "The DFT code for the forces and phonopy 4.13 for the interpolation, with our own scripts for the force constants and sums", "known_error": "In our tests of r²SCAN on magnetic insulators, mostly with a U, the highest optical frequency at Γ, without any longitudinal shift, was typically 1% from the measured one and at worst 35% (17 crystals), and the entropy, which lacks the spins' part, up to 22% too low (4)."}, "notes": ["The force constants are from frozen waves at 8 distinct wavevectors, on a superlattice that is at least 13 Å across.", "The LO–TO splitting is from Born charges and ε∞ found by perturbation theory with PBEsol+U, on the crystal as relaxed in PBEsol+U, with a U of 3.5 eV on Fe, so the longitudinal modes and the highest frequency are less sure than the rest.", "The optical frequencies at Γ are without the shift of the longitudinal modes.", "The sums over the modes are given whether or not the crystal survives to each temperature, and leave out anharmonicity, thermal expansion and the spins' part.", "An instability between the calculated wavevectors could be missed, as could a weak one to a uniform strain.", "The Debye temperature is that of a Debye spectrum with the same mean frequency, and can lie far from the usual one, which rests on the sound waves.", "The dispersion's lines are in the reciprocal axes of the conventional cell, and run from Γ up to the wave that doubles the primitive cell. A point with * is interpolated, which is least sure for the lowest branches, and can make a real mode imaginary. At ζ = 0 the longitudinal modes have their shift for that direction.", "Wavevectors q are in the reciprocal axes of the conventional cell.", "The remaining notes are on the crystal's structure and ground state.", "In our tests on oxides, the gap in r²SCAN with a U missed measured ones by 0.5 eV on average, and was about as often too wide as too narrow.", "r²SCAN+U can choose the wrong magnetic order, or give one to a crystal that really has none."], "values": {"has_imaginary_modes": false, "highest_frequency_cm-1": 1225, "optical_frequencies_at_gamma_cm-1": [64, 101, 106, 113, 118, 132, 145, 156, 161, 172, 174, 184, 188, 195, 201, 216, 218, 221, 230, 245, 248, 261, 262, 280, 285, 299, 307, 356, 360, 368, 376, 395, 409, 425, 444, 479, 488, 513, 527, 538, 538, 540, 556, 563, 580, 605, 611, 735, 750, 930, 932, 1002, 1017, 1033, 1042, 1049, 1061, 1090, 1113, 1122, 1126, 1157, 1172], "highest_longitudinal_frequency_at_gamma_cm-1": 1225, "frequencies_at_zone_boundary_cm-1": {"q = (0, 0, 1/2)": [54, 78, 80, 81, 113, 115, 130, 132, 143, 150, 156, 157, 175, 175, 181, 187, 193, 198, 206, 221, 225, 230, 238, 249, 259, 261, 269, 270, 303, 305, 351, 352, 378, 388, 401, 416, 440, 445, 485, 485, 512, 525, 531, 532, 545, 557, 585, 590, 613, 613, 743, 747, 941, 973, 1002, 1012, 1038, 1044, 1059, 1063, 1094, 1117, 1118, 1147, 1171, 1180], "q = (1/2, 0, 1/2)": [58, 71, 87, 104, 106, 136, 143, 156, 162, 164, 171, 175, 178, 188, 192, 200, 203, 207, 216, 216, 220, 222, 233, 244, 254, 262, 262, 279, 289, 307, 338, 351, 359, 380, 404, 407, 439, 443, 490, 492, 514, 520, 525, 536, 558, 575, 577, 580, 604, 609, 746, 750, 932, 939, 1010, 1016, 1035, 1043, 1050, 1060, 1090, 1096, 1139, 1146, 1178, 1220], "q = (1/2, 0, 0)": [62, 77, 79, 89, 95, 107, 138, 151, 155, 165, 165, 175, 180, 188, 198, 200, 207, 208, 215, 221, 229, 230, 243, 243, 250, 267, 274, 276, 281, 297, 347, 365, 372, 387, 400, 409, 427, 427, 486, 495, 517, 528, 530, 533, 553, 560, 567, 578, 607, 617, 746, 746, 941, 941, 1003, 1013, 1033, 1037, 1051, 1070, 1088, 1089, 1142, 1149, 1191, 1217], "q = (0, 1/2, 0)": [66, 70, 82, 91, 96, 116, 124, 132, 138, 139, 156, 161, 165, 176, 180, 188, 196, 201, 203, 217, 220, 230, 247, 262, 267, 268, 281, 283, 306, 312, 348, 371, 374, 375, 405, 411, 424, 435, 479, 488, 518, 524, 528, 544, 553, 560, 583, 585, 608, 609, 737, 750, 932, 937, 1008, 1017, 1037, 1037, 1052, 1090, 1112, 1115, 1121, 1157, 1162, 1183], "q = (0, 1/2, 1/2)": [70, 73, 87, 89, 107, 114, 119, 121, 140, 142, 146, 163, 177, 183, 191, 193, 196, 205, 207, 218, 225, 229, 237, 242, 252, 264, 277, 283, 301, 312, 345, 362, 379, 388, 397, 419, 435, 444, 478, 490, 516, 516, 527, 531, 557, 558, 574, 580, 615, 618, 739, 751, 952, 960, 998, 1017, 1034, 1034, 1061, 1063, 1101, 1112, 1121, 1157, 1170, 1180], "q = (1/2, 1/2, 1/2)": [71, 73, 88, 112, 112, 131, 133, 147, 147, 151, 152, 166, 178, 180, 192, 197, 198, 208, 216, 229, 229, 231, 247, 247, 259, 260, 282, 283, 286, 298, 346, 354, 364, 382, 400, 408, 440, 448, 486, 489, 513, 518, 527, 535, 548, 571, 575, 576, 609, 612, 736, 756, 937, 937, 1006, 1023, 1037, 1041, 1045, 1058, 1089, 1094, 1140, 1151, 1174, 1220], "q = (1/2, 1/2, 0)": [75, 86, 97, 112, 125, 133, 135, 138, 152, 157, 158, 167, 179, 184, 188, 189, 207, 207, 214, 217, 224, 236, 238, 242, 251, 262, 273, 275, 299, 306, 358, 360, 383, 385, 400, 407, 427, 428, 482, 482, 512, 527, 532, 539, 543, 571, 572, 578, 608, 614, 743, 747, 944, 946, 998, 1015, 1034, 1035, 1052, 1056, 1090, 1094, 1147, 1172, 1184, 1197]}, "dispersion_cm-1": {"(ζ, 0, 0)": {"ζ = 0": [0, 0, 0, 64, 105, 106, 113, 118, 132, 145, 157, 162, 172, 174, 184, 191, 195, 213, 218, 220, 223, 230, 246, 248, 261, 262, 285, 285, 307, 341, 356, 364, 371, 376, 395, 416, 425, 444, 479, 498, 513, 528, 538, 538, 547, 560, 563, 580, 607, 611, 741, 751, 930, 940, 1005, 1017, 1037, 1042, 1049, 1061, 1090, 1122, 1124, 1151, 1172, 1213], "ζ = 1/4*": [42, 45, 70, 90, 99, 108, 121, 141, 145, 151, 156, 162, 172, 177, 186, 204, 205, 212, 215, 220, 228, 231, 236, 247, 252, 261, 278, 284, 296, 328, 351, 364, 371, 381, 398, 413, 424, 438, 482, 496, 515, 525, 534, 536, 550, 560, 565, 579, 607, 614, 743, 749, 934, 941, 1005, 1016, 1034, 1040, 1050, 1066, 1087, 1102, 1141, 1146, 1183, 1215], "ζ = 1/2": [62, 77, 79, 89, 95, 107, 138, 151, 155, 165, 165, 175, 180, 188, 198, 200, 207, 208, 215, 221, 229, 230, 243, 243, 250, 267, 274, 276, 281, 297, 347, 365, 372, 387, 400, 409, 427, 427, 486, 495, 517, 528, 530, 533, 553, 560, 567, 578, 607, 617, 746, 746, 941, 941, 1003, 1013, 1033, 1037, 1051, 1070, 1088, 1089, 1142, 1149, 1191, 1217]}, "(0, ζ, 0)": {"ζ = 0": [0, 0, 0, 64, 104, 106, 118, 121, 132, 145, 157, 165, 172, 174, 184, 190, 195, 201, 218, 218, 230, 245, 248, 258, 262, 273, 285, 287, 307, 311, 356, 360, 368, 376, 395, 409, 425, 445, 479, 488, 513, 530, 538, 540, 548, 563, 580, 582, 605, 611, 736, 751, 930, 936, 1009, 1017, 1034, 1042, 1061, 1090, 1102, 1115, 1122, 1143, 1172, 1179], "ζ = 1/4*": [38, 43, 71, 85, 96, 110, 119, 128, 136, 141, 149, 163, 170, 175, 181, 189, 201, 205, 208, 216, 227, 236, 246, 261, 265, 272, 284, 285, 306, 310, 352, 367, 370, 376, 399, 410, 425, 441, 479, 488, 514, 526, 534, 542, 550, 562, 582, 584, 606, 610, 737, 750, 931, 937, 1008, 1018, 1035, 1041, 1055, 1090, 1109, 1114, 1121, 1149, 1168, 1181], "ζ = 1/2": [66, 70, 82, 91, 96, 116, 124, 132, 138, 139, 156, 161, 165, 176, 180, 188, 196, 201, 203, 217, 220, 230, 247, 262, 267, 268, 281, 283, 306, 312, 348, 371, 374, 375, 405, 411, 424, 435, 479, 488, 518, 524, 528, 544, 553, 560, 583, 585, 608, 609, 737, 750, 932, 937, 1008, 1017, 1037, 1037, 1052, 1090, 1112, 1115, 1121, 1157, 1162, 1183]}, "(0, 0, ζ)": {"ζ = 0": [0, 0, 0, 64, 106, 106, 118, 132, 134, 145, 157, 161, 174, 181, 184, 189, 195, 208, 216, 218, 222, 230, 248, 260, 262, 268, 281, 285, 301, 307, 356, 360, 371, 376, 395, 409, 425, 446, 479, 489, 513, 531, 538, 539, 556, 563, 580, 593, 607, 611, 736, 751, 930, 968, 1004, 1017, 1042, 1043, 1061, 1067, 1090, 1117, 1122, 1143, 1172, 1172], "ζ = 1/4*": [34, 43, 63, 85, 103, 114, 122, 129, 139, 144, 158, 164, 164, 174, 189, 191, 196, 207, 211, 220, 223, 229, 237, 248, 264, 271, 276, 278, 302, 307, 353, 358, 367, 387, 397, 414, 433, 444, 482, 487, 513, 530, 532, 535, 554, 557, 582, 592, 610, 612, 740, 749, 935, 970, 1003, 1015, 1039, 1044, 1060, 1065, 1092, 1117, 1120, 1145, 1171, 1177], "ζ = 1/2": [54, 78, 80, 81, 113, 115, 130, 132, 143, 150, 156, 157, 175, 175, 181, 187, 193, 198, 206, 221, 225, 230, 238, 249, 259, 261, 269, 270, 303, 305, 351, 352, 378, 388, 401, 416, 440, 445, 485, 485, 512, 525, 531, 532, 545, 557, 585, 590, 613, 613, 743, 747, 941, 973, 1002, 1012, 1038, 1044, 1059, 1063, 1094, 1117, 1118, 1147, 1171, 1180]}}, "density_of_states": {"bin_width_cm-1": 100, "percent_of_modes": [6, 20, 18, 9, 8, 12, 3, 3, 0, 3, 11, 6, 1]}, "mean_frequency_cm-1": 482, "mean_frequency_by_element_cm-1": {"Ca": 193, "Fe": 188, "P": 645, "O": 518}, "debye_temperature_of_the_mean_frequency_K": 924, "widest_gap_cm-1": 172, "branch_groups": [{"branches": 38, "range_cm-1": [0, 450], "kinetic_energy_percent": {"O": 58, "Fe": 16, "Ca": 16, "P": 11}}, {"branches": 2, "range_cm-1": [476, 498], "kinetic_energy_percent": {"O": 89}}, {"branches": 10, "range_cm-1": [511, 619], "kinetic_energy_percent": {"O": 75, "P": 24}}, {"branches": 2, "range_cm-1": [734, 756], "kinetic_energy_percent": {"O": 54, "P": 46}}, {"branches": 2, "range_cm-1": [928, 978], "kinetic_energy_percent": {"O": 82, "P": 18}}, {"branches": 2, "range_cm-1": [998, 1023], "kinetic_energy_percent": {"O": 86, "P": 14}}, {"branches": 10, "range_cm-1": [1032, 1225], "kinetic_energy_percent": {"O": 63, "P": 37}}], "zero_point_energy_meV_per_atom": 89.6, "vibrational_free_energy_meV_per_atom": {"50 K": 89, "100 K": 88, "200 K": 80, "298 K": 66, "600 K": -10, "1000 K": -161}, "vibrational_entropy_J_per_K_mol_atoms": {"50 K": 1.1, "100 K": 4.2, "200 K": 11.0, "298 K": 16.9, "600 K": 30.4, "1000 K": 42.0}, "isochoric_heat_capacity_J_per_K_mol_atoms": {"50 K": 2.4, "100 K": 6.9, "200 K": 13.0, "298 K": 16.5, "600 K": 21.6, "1000 K": 23.6}, "isochoric_specific_heat_at_298_K_J_per_g_K": 0.673, "mean_on_site_force_constant_N_per_m": {"Ca": 114, "Fe": 138, "P": 1027, "O": 358}, "rms_displacement_along_one_axis_at_298_K_Å": {"Ca": 0.116, "Fe": 0.083, "P": 0.074, "O": 0.097}, "rms_displacement_along_one_axis_at_0_K_Å": {"Ca": 0.055, "Fe": 0.044, "P": 0.041, "O": 0.058}, "rms_displacement_by_axis_at_298_K_Å": {"Ca": {"a": 0.09, "b": 0.115, "c": 0.141}, "Fe": {"a": 0.084, "b": 0.083, "c": 0.083}, "P": {"a": 0.069, "b": 0.075, "c": 0.079}, "O": {"a": 0.091, "b": 0.098, "c": 0.103}}}, "structure": {"cell": {"a": 6.505, "b": 6.561, "c": 6.508, "alpha": 87.37, "beta": 67.38, "gamma": 82.38}, "sites": [["Ca", "2i", 0.2363, 0.1187, 0.2945], ["Fe", "2i", 0.3962, 0.3545, 0.7244], ["P", "2i", 0.1361, 0.6252, 0.1779], ["P", "2i", 0.2705, 0.859, 0.7613], ["O", "2i", 0.1028, 0.3737, 0.6518], ["O", "2i", 0.1009, 0.7671, 0.9815], ["O", "2i", 0.1255, 0.9429, 0.637], ["O", "2i", 0.2422, 0.4137, 0.0759], ["O", "2i", 0.2919, 0.7293, 0.2503], ["O", "2i", 0.3812, 0.0227, 0.8266], ["O", "2i", 0.4527, 0.6822, 0.6406]], "relaxed_in": "r²SCAN+U (U = 2.5 eV on Fe)", "starting_structure": "a calculated one from the Materials Project"}, "ground_state": {"method": "r²SCAN+U", "program": "dft", "energy_above_hull_meV_per_atom": 0, "magnetic_order": "antiferromagnetic"}, "notes_on_the_results": {"notes": ["The zone's boundary is listed only where a wave doubles the cell. The softest mode there has 50% of its kinetic energy on Ca, 27% on O and 15% on P. Ca moves furthest.", "The forces are those of its calculated antiferromagnetic order at 0 K."]}, "run_times": {"this_property": ["r²SCAN+U single point, 298 runs (spin-polarised): from 28 s (44 atoms, 32 k-points) to 3.4 min (88 atoms, 16 k-points) on 16 vCPUs (AMD EPYC), summing to 5.9 h.", "PBEsol+U single point, 3 runs (44 atoms, spin-polarised): from 15 s (24 k-points) to 45 s (90 k-points) on 16 vCPUs (AMD EPYC), summing to 78 s.", "PBEsol+U search for the lowest filling of the orbitals (44 atoms, 8 k-points, spin-polarised, light settings): 2.0 min on 4 vCPUs (AMD EPYC).", "PBEsol+U relaxation (44 atoms, 24 k-points, spin-polarised, 9 steps): 45 s on 16 vCPUs (AMD EPYC).", "PBEsol+U single point with band energies, 2 runs (44 atoms, 90 k-points, spin-polarised): 83 s (bands at 38 k-points) and 86 s (bands at 86 k-points) on 16 vCPUs (AMD EPYC).", "PBEsol+U DFPT permittivity and Born charges with their ground state (44 atoms, 24 k-points, spin-polarised): 14 min on 16 vCPUs (AMD EPYC).", "phonopy, phonon spectrum and thermal properties from given force constants (22 atoms): 28 s on 4 vCPUs (Intel Xeon).", "phonopy, phonon density of states from given force constants (22 atoms): 11 s on 4 vCPUs (Intel Xeon).", "phonopy, phonon dispersion from given force constants (22 atoms): 2 s on 4 vCPUs (Intel Xeon).", "Together these used 99 vCPU-hours."]}}